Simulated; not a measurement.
{"formula": "Rh2MnGe", "space_group": "Fm-3m", "property": "relaxed structure and ground state", "method": {"name": "r²SCAN", "program": "ABINIT 10.8.3", "in_general": "The crystal is relaxed with density functional theory in ABINIT, a plane-wave PAW code, using r²SCAN, a meta-GGA functional, with spin. DFT starts from a learned potential's guess (PET-MAD or PET-OMat) where that lies near the starting structure, and from the starting structure too where the guess goes far. A few collinear magnetic orders are tried wherever a moment survives, and the relaxation keeps the starting symmetry unless such an order lowers it. All this is at 0 K, for perfectly ordered crystals, without zero-point energy, spin–orbit coupling, a Hubbard U or long-range dispersion forces. ABINIT's PAW files are the JTH set, which was made with PBE.", "caveats": ["In our tests r²SCAN made most magnetic metals' net moments too large, a few by over half. A weak moment can be several times too large, and even a large one may not be real."]}, "notes": ["In our tests r²SCAN made most magnetic metals' net moments too large, a few by over half. A weak moment can be several times too large, and even a large one may not be real."], "structure": {"cell": {"a": 6.046}, "sites": [["Rh", "8c", 0.25, 0.25, 0.25], ["Mn", "4a", 0, 0, 0], ["Ge", "4b", 0.5, 0.5, 0.5]], "relaxed_in": "r²SCAN", "starting_structure": "a calculated one from the Materials Project", "before_relaxation": {"space_group": "Fm-3m", "cell": {"a": 6.041}, "sites": [["Rh", "8c", 0.25, 0.25, 0.25], ["Mn", "4a", 0, 0, 0], ["Ge", "4b", 0.5, 0.5, 0.5]]}}, "values": {"volume_Å3_per_atom": 13.81, "density_g_per_cm3": 10.02, "formation_energy_eV_per_atom": -0.575, "band_gap_eV": 0.0, "magnetic_order": "ferromagnetic", "net_spin_moment_μB_per_formula_unit": 5.02, "largest_atomic_spin_moment_μB": 3.87}, "notes_on_the_results": {"notes": ["Relaxed Rh₂MnGe: space group Fm-3m, 4 atoms in the primitive cell, 13.81 Å³ per atom, 10.02 g/cm³", "Neighbours: Rh has 4 Ge at 2.62 Å, 4 Mn at 2.62 Å and 6 Rh at 3.02 Å. Mn has 8 Rh at 2.62 Å and 6 Ge at 3.02 Å. Ge has 8 Rh at 2.62 Å and 6 Mn at 3.02 Å.", "Formation energy: −0.575 eV per atom, from fcc Rh (space group Fm-3m), antiferromagnetic δ-Mn (space group Im-3m, lower in r²SCAN than its usual form) and Ge (space group Fd-3m).", "Magnetism: ferromagnetic, with a net moment of 5.02 μB per formula unit (μ₀M = 1.059 T). The moments within atomic spheres, whose radii are about 0.4 of each atom's shortest bond and so grow with it, are Rh 0.55, Mn 3.87 μB.", "This is the lowest state found from six collinear starts. On the structure relaxed from parallel spins, rougher runs with fewer k-points give the states these energies in meV per Mn, by the share of Mn–Mn pairs that are opposed: parallel, 0; 1/4 at 4.28 Å and half at 6.05 Å, +104; 2/3 at 4.28 Å and none at 6.05 Å, +133; 2/3 at 4.28 Å and 1/3 at 6.05 Å, +134. One opposed order ends in a cell of another shape, which differs from this one by a strain of up to 9%, and lies 61 meV per Mn above this state. That isn't a coupling of the spins, so the list's differences are counted instead. An order that turns over less often, as with two layers up and two down, or unevenly, as with one spin in four, lies closer to parallel spins, at +104 meV per Mn in the rougher runs, but isn't counted as the best other state. The list leaves out further states, from +140 up.", "Band gap (r²SCAN): none, so it is a metal. The density of states at the Fermi level, averaged over about 0.1 eV, is 0.27 per eV per atom. Its spin polarisation is 85%, in favour of the majority spin."]}, "run_times": {"this_calculation": ["ABINIT, r²SCAN single point, 26 runs: from 71 s (4 atoms, 432 k-points, light settings) to 4.0 h (16 atoms, 128 k-points, spin-polarised, light settings) on 16 vCPUs, summing to 11 h.", "The learned potential PET-OMat, finite-difference Hessian to precondition DFT's relaxation, 11 runs: from 7 s to 16 s (both of those: 8 atoms) on 4 vCPUs, summing to 2.0 min.", "ABINIT, r²SCAN relaxation, 11 runs: from 2.8 min (4 atoms, 7×7×7 k-mesh, 3 steps) to 2.5 h (8 atoms, 196 k-points, spin-polarised, 3 steps) on 16 vCPUs, summing to 7.7 h.", "ABINIT, r²SCAN single point with band energies (4 atoms, 2,000 k-points, bands at 72 k-points, spin-polarised): 5.8 min on 16 vCPUs (AMD EPYC).", "Together these used 308 vCPU-hours."]}}